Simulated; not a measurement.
{"series": "On amorphous Al₂O₃ with 7.2 F per nm², Al(CH₃)₂L hands one L to one Al atom, and leaves with one of the surface's halogen atoms", "what_changes": "the ligand L", "about": "These values are gathered from the members' own records, and the series may have further members that aren't given here. A pair of members is compared in the methods that have both. The methods disagree on it if two put it in opposite orders, each by more than any stated margin, and it's otherwise too close to tell if one is within that margin. Signs are counted likewise. A percentage is null where the mean size is within the margin. Agreement between methods doesn't show that they're right.", "quantities": [{"quantity": "the largest rise on the whole way from the reactants to the products, any desorption included, in eV", "methods_and_checks": ["A model of a step in thermal atomic layer etching. Materials and reagents are varied systematically, so this pair needn't be a known or workable etch. A star marks what is bound to the surface. Each gas is the one written molecule, though some would condense or form dimers, as those of Al and Ga do strongly. Plane-wave PAW DFT on slabs in the DFT code, with no zero-point terms. A learned potential proposed the structures, r²SCAN+rVV10 converged them, and any other method is a single point on those. This sort missed our check against the temperatures at which chlorosilanes begin to exchange Cl for F on fluoride powders, which tests only an order. Over 14 cases, the path's highest point over the free reagent in r²SCAN+rVV10 put 16 of 22 like pairs (73%) in the measured order, where the mark was 75% and chance gives 50%. No other reagent or sort of surface was tested. Si(CH₃)₄, which doesn't react, lay above SiCl₄ on 5 of the 5 fluorides that have both values, where the mark was 5 of 6. No single step's measured barrier was found. RPBE has no dispersion term, so can put a state that dispersion binds, as it does a large adsorbed molecule, far too high. The methods' agreement is therefore also counted without it. A search with twice the effort and another seed led DFT to a highest saddle or a product over 0.1 eV lower in 8 of 28 repeated cases (by up to 1.19 eV), and to another sort of outcome in 3. On bare oxides alone, it found a lower one in 4 of 7. "], "members": [{"member": "CH₃", "note": "F* + Al(CH₃)₃ → CH₃* + AlF(CH₃)₂. Al goes to a terminal F of the same Al atom. Another pose relaxed to a reacted state, so there may be an easier way. The Al–F bond is already made at the path's start, and its forming may have a barrier. In r²SCAN+rVV10 this path's own products lie 0.7 eV above the saddle. It's on the prepared surface, which can rebuild to a lower form. In r²SCAN+rVV10 it is the leaving molecule's desorption (with any later settling of the surface), after the exchange, from the most strongly bound state that a separate search found, into which no path was calculated. Along the path alone it's 1.12 eV. Its own record lists a doubt.", "r²SCAN+rVV10": 2.05, "HSE06-D3(BJ)": 1.95, "rev-vdW-DF2": 1.64, "RPBE": 0.32, "ωB97M-V": 2.04}, {"member": "Cl", "note": "F* + AlCl(CH₃)₂ → Cl* + AlF(CH₃)₂. Al goes to a terminal F of the same Al atom. The Al–F bond is already made at the path's start, and its forming may have a barrier. The path starts after a move of one of the surface's F, whose barrier is unknown. In r²SCAN+rVV10 this path's own products lie 1.2 eV above the saddle. No path was converged up to one of its minima, so a higher saddle may lie there. It's on the prepared surface, which can rebuild to a lower form. Its own record lists a doubt.", "r²SCAN+rVV10": 2.0, "HSE06-D3(BJ)": 2.01, "rev-vdW-DF2": 1.71, "RPBE": 0.99, "ωB97M-V": 1.94}, {"member": "H", "note": "F* + AlH(CH₃)₂ → H* + AlF(CH₃)₂. Al goes to a terminal F of the same Al atom. It's on the prepared surface, which can rebuild to a lower form. In r²SCAN+rVV10 it is the leaving molecule's desorption (with any later settling of the surface), after the exchange, from the most strongly bound state that a separate search found, into which no path was calculated. Along the path alone it's 1.73 eV. No saddle was found on its path. Its own record lists a doubt.", "r²SCAN+rVV10": 2.24, "HSE06-D3(BJ)": 2.26, "rev-vdW-DF2": 2.03, "RPBE": 1.5, "ωB97M-V": 2.18}], "agreement": {"margin": 0.03, "all methods but RPBE": {"on_each_member's_sign": {"agree": 3, "disagree": 0}, "on_each_pair's_order": {"agree": 2, "disagree": 1}}, "all methods": {"on_each_member's_sign": {"agree": 3, "disagree": 0}, "on_each_pair's_order": {"agree": 2, "disagree": 1}}, "HSE06-D3(BJ) against r²SCAN+rVV10": {"on_each_member's_sign": {"agree": 3, "disagree": 0}, "on_each_pair's_order": {"agree": 2, "disagree": 1}, "mean_difference": -0.0233, "mean_absolute_difference_as_percent_of_the_mean_size": 2.1, "mean_absolute_difference_in_changes_between_members_as_percent_of_their_mean_size": 50.0}, "rev-vdW-DF2 against r²SCAN+rVV10": {"on_each_member's_sign": {"agree": 3, "disagree": 0}, "on_each_pair's_order": {"agree": 2, "disagree": 1}, "mean_difference": -0.303, "mean_absolute_difference_as_percent_of_the_mean_size": 14.5, "mean_absolute_difference_in_changes_between_members_as_percent_of_their_mean_size": 83.3}, "ωB97M-V against r²SCAN+rVV10": {"on_each_member's_sign": {"agree": 3, "disagree": 0}, "on_each_pair's_order": {"agree": 3, "disagree": 0}, "mean_difference": -0.0433, "mean_absolute_difference_as_percent_of_the_mean_size": 2.1, "mean_absolute_difference_in_changes_between_members_as_percent_of_their_mean_size": 20.8}, "RPBE against r²SCAN+rVV10": {"on_each_member's_sign": {"agree": 3, "disagree": 0}, "on_each_pair's_order": {"agree": 2, "disagree": 1}, "mean_difference": -1.16, "mean_absolute_difference_as_percent_of_the_mean_size": 55.3, "mean_absolute_difference_in_changes_between_members_as_percent_of_their_mean_size": 412.5}}}, {"quantity": "the adsorption energy, in eV", "methods_and_checks": ["A model of a step in thermal atomic layer etching. Materials and reagents are varied systematically, so this pair needn't be a known or workable etch. A star marks what is bound to the surface. Each gas is the one written molecule, though some would condense or form dimers, as those of Al and Ga do strongly. Plane-wave PAW DFT on slabs in the DFT code, with no zero-point terms. A learned potential proposed the structures, r²SCAN+rVV10 converged them, and any other method is a single point on those. This sort missed our check against the temperatures at which chlorosilanes begin to exchange Cl for F on fluoride powders, which tests only an order. Over 14 cases, the path's highest point over the free reagent in r²SCAN+rVV10 put 16 of 22 like pairs (73%) in the measured order, where the mark was 75% and chance gives 50%. No other reagent or sort of surface was tested. Si(CH₃)₄, which doesn't react, lay above SiCl₄ on 5 of the 5 fluorides that have both values, where the mark was 5 of 6. No single step's measured barrier was found. RPBE has no dispersion term, so can put a state that dispersion binds, as it does a large adsorbed molecule, far too high. The methods' agreement is therefore also counted without it. A search with twice the effort and another seed led DFT to a highest saddle or a product over 0.1 eV lower in 8 of 28 repeated cases (by up to 1.19 eV), and to another sort of outcome in 3. On bare oxides alone, it found a lower one in 4 of 7. "], "members": [{"member": "CH₃", "note": "F* + Al(CH₃)₃ → CH₃* + AlF(CH₃)₂. The gas is bound as an adduct, by its Al to the surface's F. A ligand has all but passed to the surface. It's on the prepared surface, which can rebuild to a lower form. Its own record lists a doubt.", "r²SCAN+rVV10": -1.59, "HSE06-D3(BJ)": -1.65, "rev-vdW-DF2": -1.46, "RPBE": -0.84, "ωB97M-V": -1.54}, {"member": "Cl", "note": "F* + AlCl(CH₃)₂ → Cl* + AlF(CH₃)₂. The gas is bound as an adduct, by its Al to the surface's F. It's on the prepared surface, which can rebuild to a lower form. Its own record lists a doubt.", "r²SCAN+rVV10": -1.98, "HSE06-D3(BJ)": -2.03, "rev-vdW-DF2": -1.71, "RPBE": -0.91, "ωB97M-V": -1.95}, {"member": "H", "note": "F* + AlH(CH₃)₂ → H* + AlF(CH₃)₂. The gas is bound as an adduct, by its Al to the surface's O. It's on the prepared surface, which can rebuild to a lower form. Its own record lists a doubt.", "r²SCAN+rVV10": -1.87, "HSE06-D3(BJ)": -1.91, "rev-vdW-DF2": -1.54, "RPBE": -0.68, "ωB97M-V": -1.79}], "agreement": {"margin": 0.03, "all methods but RPBE": {"on_each_member's_sign": {"agree": 3, "disagree": 0}, "on_each_pair's_order": {"agree": 3, "disagree": 0}}, "all methods": {"on_each_member's_sign": {"agree": 3, "disagree": 0}, "on_each_pair's_order": {"agree": 2, "disagree": 1}}, "HSE06-D3(BJ) against r²SCAN+rVV10": {"on_each_member's_sign": {"agree": 3, "disagree": 0}, "on_each_pair's_order": {"agree": 3, "disagree": 0}, "mean_difference": -0.05, "mean_absolute_difference_as_percent_of_the_mean_size": 2.8, "mean_absolute_difference_in_changes_between_members_as_percent_of_their_mean_size": 5.1}, "rev-vdW-DF2 against r²SCAN+rVV10": {"on_each_member's_sign": {"agree": 3, "disagree": 0}, "on_each_pair's_order": {"agree": 3, "disagree": 0}, "mean_difference": 0.243, "mean_absolute_difference_as_percent_of_the_mean_size": 13.4, "mean_absolute_difference_in_changes_between_members_as_percent_of_their_mean_size": 51.3}, "ωB97M-V against r²SCAN+rVV10": {"on_each_member's_sign": {"agree": 3, "disagree": 0}, "on_each_pair's_order": {"agree": 3, "disagree": 0}, "mean_difference": 0.0533, "mean_absolute_difference_as_percent_of_the_mean_size": 2.9, "mean_absolute_difference_in_changes_between_members_as_percent_of_their_mean_size": 12.8}, "RPBE against r²SCAN+rVV10": {"on_each_member's_sign": {"agree": 3, "disagree": 0}, "on_each_pair's_order": {"agree": 2, "disagree": 1}, "mean_difference": 1.0, "mean_absolute_difference_as_percent_of_the_mean_size": 55.3, "mean_absolute_difference_in_changes_between_members_as_percent_of_their_mean_size": 112.8}}}, {"quantity": "the reaction energy, in eV", "methods_and_checks": ["A model of a step in thermal atomic layer etching. Materials and reagents are varied systematically, so this pair needn't be a known or workable etch. A star marks what is bound to the surface. Each gas is the one written molecule, though some would condense or form dimers, as those of Al and Ga do strongly. Plane-wave PAW DFT on slabs in the DFT code, with no zero-point terms. A learned potential proposed the structures, r²SCAN+rVV10 converged them, and any other method is a single point on those. This sort missed our check against the temperatures at which chlorosilanes begin to exchange Cl for F on fluoride powders, which tests only an order. Over 14 cases, the path's highest point over the free reagent in r²SCAN+rVV10 put 16 of 22 like pairs (73%) in the measured order, where the mark was 75% and chance gives 50%. No other reagent or sort of surface was tested. Si(CH₃)₄, which doesn't react, lay above SiCl₄ on 5 of the 5 fluorides that have both values, where the mark was 5 of 6. No single step's measured barrier was found. RPBE has no dispersion term, so can put a state that dispersion binds, as it does a large adsorbed molecule, far too high. The methods' agreement is therefore also counted without it. A search with twice the effort and another seed led DFT to a highest saddle or a product over 0.1 eV lower in 8 of 28 repeated cases (by up to 1.19 eV), and to another sort of outcome in 3. On bare oxides alone, it found a lower one in 4 of 7. "], "members": [{"member": "CH₃", "note": "F* + Al(CH₃)₃ → CH₃* + AlF(CH₃)₂. It's on the prepared surface, which can rebuild to a lower form. The surface after is in the lowest form that was found with the ligand on that atom, and not the path's own. In that form the metal atom has moved by 2.9 Å, and the value includes that. Its own record lists a doubt.", "r²SCAN+rVV10": -0.35, "rev-vdW-DF2": -0.55, "RPBE": -0.69, "HSE06-D3(BJ)": -0.33, "ωB97M-V": -0.49}, {"member": "Cl", "note": "F* + AlCl(CH₃)₂ → Cl* + AlF(CH₃)₂. It's on the prepared surface, which can rebuild to a lower form. Its own record lists a doubt.", "r²SCAN+rVV10": 0.02, "HSE06-D3(BJ)": -0.02, "rev-vdW-DF2": 0.0, "RPBE": 0.08, "ωB97M-V": -0.01}, {"member": "H", "note": "F* + AlH(CH₃)₂ → H* + AlF(CH₃)₂. It's on the prepared surface, which can rebuild to a lower form. Its own record lists a doubt.", "r²SCAN+rVV10": -0.14, "HSE06-D3(BJ)": -0.15, "rev-vdW-DF2": -0.2, "RPBE": -0.2, "ωB97M-V": -0.17}], "agreement": {"margin": 0.03, "all methods but RPBE": {"on_each_member's_sign": {"agree": 2, "disagree": 0, "too_close_to_tell": 1}, "on_each_pair's_order": {"agree": 3, "disagree": 0}}, "all methods": {"on_each_member's_sign": {"agree": 2, "disagree": 0, "too_close_to_tell": 1}, "on_each_pair's_order": {"agree": 3, "disagree": 0}}, "rev-vdW-DF2 against r²SCAN+rVV10": {"on_each_member's_sign": {"agree": 2, "disagree": 0, "too_close_to_tell": 1}, "on_each_pair's_order": {"agree": 3, "disagree": 0}, "mean_difference": -0.0933, "mean_absolute_difference_as_percent_of_the_mean_size": 54.9, "mean_absolute_difference_in_changes_between_members_as_percent_of_their_mean_size": 48.6}, "HSE06-D3(BJ) against r²SCAN+rVV10": {"on_each_member's_sign": {"agree": 2, "disagree": 0, "too_close_to_tell": 1}, "on_each_pair's_order": {"agree": 3, "disagree": 0}, "mean_difference": -0.01, "mean_absolute_difference_as_percent_of_the_mean_size": 13.7, "mean_absolute_difference_in_changes_between_members_as_percent_of_their_mean_size": 16.2}, "ωB97M-V against r²SCAN+rVV10": {"on_each_member's_sign": {"agree": 2, "disagree": 0, "too_close_to_tell": 1}, "on_each_pair's_order": {"agree": 3, "disagree": 0}, "mean_difference": -0.0667, "mean_absolute_difference_as_percent_of_the_mean_size": 39.2, "mean_absolute_difference_in_changes_between_members_as_percent_of_their_mean_size": 29.7}, "RPBE against r²SCAN+rVV10": {"on_each_member's_sign": {"agree": 2, "disagree": 0, "too_close_to_tell": 1}, "on_each_pair's_order": {"agree": 3, "disagree": 0}, "mean_difference": -0.113, "mean_absolute_difference_as_percent_of_the_mean_size": 90.2, "mean_absolute_difference_in_changes_between_members_as_percent_of_their_mean_size": 108.1}}}]}